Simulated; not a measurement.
{"formula": "Sr2NiF8", "space_group": "C2/m", "property": "effective masses", "method": {"name": "r²SCAN+U without spin–orbit coupling or phonons, as the bare bands' conductivity masses, averaged over each edge's carriers at 300 K", "program": "The DFT code and BoltzTraP2 26.3.1"}, "notes": ["A carrier's mass is the harmonic mean over directions.", "The distance to the next band is the least at one k-point, among the states within 0.1 eV of the edge.", "Values are capped at 50 mₑ. A heavier mass is only rough, and the interpolation's noise can make it far too light.", "Coordinates of k are in the reciprocal axes of the conventional cell.", "The remaining notes are on the crystal's structure and ground state.", "In a compound of low-spin Fe, Co or Ni without moments, the gap in r²SCAN+U can be too wide as well as too narrow."], "caution": "Some of these results are doubtful; see the notes after them.", "structure": {"cell": {"a": 9.806, "b": 7.458, "c": 4.65, "beta": 109.89}, "sites": [["Sr", "4i", 0.3352, 0, 0.6445], ["Ni", "2a", 0, 0, 0], ["F", "4i", 0.11, 0, 0.7706], ["F", "4i", 0.4072, 0, 0.1943], ["F", "8j", 0.1161, 0.1668, 0.2375]], "relaxed_in": "r²SCAN+U (U = 2.4 eV on Ni)", "starting_structure": "a calculated one from the Alexandria database"}, "values": {"electron_mass_mₑ": 7.5, "electron_masses_by_direction_mₑ": {"along b": 2.8, "at 25° from [101]": 22, "at 16° from [10−1]": "over 50"}, "electron_density_of_states_mass_mₑ": 26, "effective_density_of_conduction_states_at_300_K_per_cm3": 3.2e+21, "conduction_bottom_at": "zone-boundary point k = (0.5, 0.5, 0)", "distance_to_the_next_conduction_band_eV": 0.3, "hole_mass_mₑ": 4.6, "hole_masses_by_direction_mₑ": {"along c": 1.6, "normal to the bc plane": "over 50", "along b": "over 50"}, "hole_density_of_states_mass_mₑ": 12, "effective_density_of_valence_states_at_300_K_per_cm3": 1.1e+21, "valence_top_at": "Γ", "distance_to_the_next_valence_band_eV": 0.07}, "ground_state": {"method": "r²SCAN+U", "program": "dft", "energy_above_hull_meV_per_atom": 52, "magnetic_order": "none"}, "notes_on_the_results": {"notes": ["The conduction band comes within 0.02 eV of its bottom at a point near k = (0, 0.41, 0) too.", "Electrons, whose edge lies at the zone-boundary point k = (0.5, 0.5, 0): 2.81 mₑ along b, 22.4 at 25° from [101] and 27000 at 16° from [10−1], with a harmonic mean of 7.49. Their band comes within 0.02 eV of that edge at a point near k = (0, 0.41, 0), where the gap counts as direct. Their density-of-states mass, with all bands and valleys, is 25.6 mₑ. At the edge's own wavevector, the next band lies 0.55 eV higher. Among the states within 0.1 eV of the edge, that vertical distance falls to about 0.30 eV.", "The valence band comes within 0.02 eV of its top at a point near k = (0, 0.41, 0) too.", "Holes, whose edge lies at Γ: 1.57 mₑ along c, 74 normal to the bc plane and 580 along b, with a harmonic mean of 4.60. Their band comes within 0.02 eV of that edge at a point near k = (0, 0.41, 0), where the gap counts as direct. Their density-of-states mass, with all bands and valleys, is 12.4 mₑ. At the edge's own wavevector, the next band lies 0.14 eV lower. Among the states within 0.1 eV of the edge, that vertical distance falls to about 0.07 eV.", "The gap of these bands, 1.60 eV, is well under HSE06's with spin–orbit coupling, 3.14, but HSE06 can overstate the gaps of such compounds, so either may be the nearer."], "on_the_method": {"known_error": "We have no test on bands as narrow as its electrons' and holes', whose masses depend strongly on the functional and the U, and whose real carriers often hop as small polarons."}}, "run_times": {"this_property": ["r²SCAN+U single point with band energies, 5 runs (11 atoms, 256 k-points): from 6 s (bands at 62 k-points) to 16 s (bands at 320 k-points) on 16 vCPUs (Intel Xeon), summing to 56 s.", "r²SCAN+U single point with band energies (11 atoms, 256 k-points, bands at 2 k-points): 16 s on 4 vCPUs (Intel Xeon).", "BoltzTraP2, band interpolation and Boltzmann transport (11 atoms, 6 bands, 435 irreducible k-points): 6 s on 4 vCPUs (AMD EPYC).", "Together these used 16 vCPU-minutes."]}}